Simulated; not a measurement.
{"formula": "CoZr3S6", "space_group": "R-3", "property": "Bader charges", "method": {"name": "r²SCAN, with Bader's analysis of the density", "program": "our DFT code", "known_error": "In our tests on over 100 crystals, our DFT code's and VASP's mean charges of an element differed by 0.01 e in the median, and by about 0.3 e at most, in perchlorates, where our DFT code's match a calculation with all the electrons."}, "notes": ["A Bader charge is not an oxidation state: in a salt it's usually smaller, and in an alloy it also counts how the atoms share the space.", "Our own script averages the atoms' charges, and gives any maximum of the density on a bond between two like atoms of a non-metal or metalloid to those atoms.", "Electrons between the atoms, as in an electride, count as an atom's unless the density has a maximum there.", "The remaining notes are on the crystal's structure and ground state.", "Without a U, r²SCAN can turn an insulating sulfide or selenide with moments into a metal, as r²SCAN did GaV₄S₈ in our tests, though most such metals had no gap in HSE06 either.", "r²SCAN can give a metal moments that are too large, or that the real one lacks, and can choose the wrong order.", "r²SCAN puts the magnetic metals Cr, Fe and Co too low in energy beside many of their compounds, so this crystal's energy above the hull may be too high."], "caution": "The crystal's structure or ground state is in some doubt; see the notes after the results.", "values": {"mean_charges_e": {"Co": 0.75, "Zr": 2.06, "S": -1.15}, "mean_basin_volumes_Å3": {"Co": 11.2, "Zr": 12.6, "S": 24.9}}, "structure": {"cell": {"a": 6.27, "c": 17.457}, "sites": [["Co", "3a", 0, 0, 0], ["Zr", "3b", 0, 0, 0.5], ["Zr", "6c", 0, 0, 0.1711], ["S", "18f", 0.0044, 0.3275, 0.0801]], "relaxed_in": "r²SCAN", "starting_structure": "a guess, made by putting other elements into a known structure and scaling its cell"}, "ground_state": {"method": "r²SCAN", "program": "our DFT code", "energy_above_hull_meV_per_atom": 23, "magnetic_order": "ferromagnetic", "kind_of_order_is_decided_in_this_method": false}, "notes_on_the_results": {"notes": ["The remaining notes are on the crystal's structure and ground state.", "The magnetic order is undecided, since the lowest states are too close to rank with confidence."]}, "run_times": {"this_property": ["Our DFT code, r²SCAN single point with Bader charges (10 atoms, 8×8×8 k-mesh, spin-polarised): 27 s on 16 vCPUs (AMD EPYC)."]}}